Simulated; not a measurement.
{"formula": "Cs2Rb2BeSb2", "space_group": "R-3m", "property": "refractive index and optical absorption", "method": {"name": "r²SCAN+rVV10 by independent particles, moved to HSE06's gap, without excitons, local fields, phonons or spin–orbit coupling", "program": "dft", "known_error": "In our tests on 54 crystals with direct gaps over 1.2 eV, it missed the refractive index measured below the gap by 3% on average, while Abbe numbers were about a quarter too high, and absorption near the edge was often only half the measured."}, "notes": ["If p, d or f levels of Sb form a band edge, spin–orbit coupling mixes them, which can brighten a weak or forbidden transition, though not one that parity forbids.", "The onsets share the error of HSE06's gap. In our tests on 150 semiconductors to which it gave 1 to 4 eV, HSE06 missed the measured gap by 0.3 eV on average, and was up to about 1 eV too narrow in ionic ones.", "The remaining notes are on the crystal's structure and ground state.", "The gap in r²SCAN+rVV10 is typically 20 to 30% too narrow, by our tests."], "caution": "Some of these results are doubtful; see the notes after them.", "values": {"refractive_index_at_long_wavelengths": 2.26, "electronic_permittivity": 5.13, "refractive_index_at_589_nm": 2.74, "refractive_index_at_589_nm_by_polarisation": {"across c": 2.5, "along c": 3.17}, "birefringence_at_long_wavelengths": 0.282, "birefringence_at_589_nm": 0.669, "abbe_number": null, "onset_of_direct_absorption_at_1_per_μm_eV": 2.24, "onset_above_band_gap_eV": 0.43, "onset_of_direct_absorption_at_10_per_μm_eV": 2.48, "direct_absorption_at_589_nm_per_μm": 0.28, "efficiency_of_an_ideal_solar_cell_0.5_μm_thick_by_direct_absorption_percent": 15.2}, "structure": {"cell": {"a": 6.311, "c": 28.237}, "sites": [["Cs", "6c", 0, 0, 0.3653], ["Rb", "6c", 0, 0, 0.2087], ["Be", "3a", 0, 0, 0], ["Sb", "6c", 0, 0, 0.0804]], "relaxed_in": "r²SCAN+rVV10", "starting_structure": "a calculated one from the Open Quantum Materials Database"}, "ground_state": {"method": "r²SCAN+rVV10", "program": "dft", "energy_above_hull_meV_per_atom": 6, "magnetic_order": "none"}, "notes_on_the_results": {"notes": ["Every transition is moved up by 0.28 eV, which makes the least direct gap 1.93 eV, as in HSE06. The band gap in HSE06 is 1.81 eV, and without phonons nothing is absorbed between the two.", "The transition across r²SCAN+rVV10's least direct gap, at Γ, is forbidden or nearly so: its Kane energy 2|p|²/m is under 0.01 eV. The first transition at that point whose mean Kane energy is 1 eV or more lies 0.63 eV higher.", "Direct absorption that is under 1 per μm, but can still matter in a thick piece, begins at the least direct gap of 1.93 eV.", "The polarisations' onsets lie close together: their spread, from where one reaches 1 per μm to where all do, is 0.05 eV.", "Up to 9 eV, the mean ε₂, smoothed by 0.1 eV, has peaks of 7.7 at 3.1 eV, 7.2 at 4.6 eV and 5.8 at 5.2 eV.", "Light of 589 nm lies above the direct gap, so the index there is the real part of a complex one, which we haven't tested and which can change fast with the wavelength. The mean index rises by 0.8786 from 656 to 486 nm, for an Abbe number of 2.0, which doesn't count, since the crystal absorbs at or near those wavelengths.", "Sunlight (AM1.5G) offers 19.4 mA/cm² above the band gap of 1.81 eV, of which a film 500 nm thick on a mirror, with no reflection at its front, absorbs 11.0 by direct transitions. With only the radiative loss of a perfect absorber with that gap, a film's efficiency would be 15.2%.", "Spin–orbit coupling, which is left out, narrows the least direct gap by 0.17 eV, and may move the onsets by as much. The absorption at 589 nm could then be much stronger."]}, "run_times": {"this_property": ["HSE06 single point with band energies (7 atoms, 32 k-points, bands at 1 k-point): 14 s on 16 vCPUs (Intel Xeon).", "r²SCAN+rVV10 single point with independent-particle optics (7 atoms, 49 k-points, 88 bands, k·p interpolation between the k-points): 36 s on 4 vCPUs (Intel Xeon).", "r²SCAN+rVV10 single point with independent-particle optics (7 atoms, 49 k-points, 1 k-point for the optics, 17 empty bands): 23 s on 4 vCPUs (Intel Xeon).", "Together these used 7.7 vCPU-minutes."]}}